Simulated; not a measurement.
{"formula": "NaIn3S5", "space_group": "Pbam", "property": "band gap under pressure", "method": {"name": "r²SCAN, from cells of slightly less and more volume with the shape and atoms relaxed, at 0 K", "program": "dft", "known_error": "In our tests of r²SCAN on nine mostly stiff crystals without moments, the gap's dE/d ln V was on average 1.0 eV from the measured one and its dE/dP 7 meV per GPa, though a soft crystal's error per GPa can be many times that."}, "notes": ["The remaining notes are on the crystal's structure and ground state.", "The gap in r²SCAN is typically 20 to 30% too narrow, by our tests."], "caution": "The crystal's structure or ground state is in some doubt; see the notes after the results.", "values": {"gap_slope_with_pressure_meV_per_GPa": 58.4, "gap_slope_with_log_volume_eV": -3.33, "least_direct_gap_slope_with_log_volume_eV": -3.73, "hydrostatic_bulk_modulus_GPa": 57.0}, "structure": {"cell": {"a": 12.534, "b": 16.222, "c": 3.813}, "sites": [["Na", "4g", 0.2468, 0.1283, 0], ["In", "2a", 0, 0, 0], ["In", "2d", 0, 0.5, 0.5], ["In", "4g", 0.0361, 0.3012, 0], ["In", "4h", 0.2106, 0.8788, 0.5], ["S", "4g", 0.0776, 0.8425, 0], ["S", "4g", 0.1364, 0.444, 0], ["S", "4h", 0.0854, 0.6407, 0.5], ["S", "4h", 0.1386, 0.0257, 0.5], ["S", "4h", 0.1672, 0.2541, 0.5]], "relaxed_in": "r²SCAN", "starting_structure": "a calculated one from the Materials Project"}, "ground_state": {"method": "r²SCAN", "program": "dft", "energy_above_hull_meV_per_atom": 3, "band_gap_eV": 1.77, "magnetic_order": "none"}, "notes_on_the_results": {"notes": ["With 2% less and more volume (steps of 0.02 in ln V), and the shape and atoms relaxed, the pressure changes by +1.22 and −1.05 GPa, which is a bulk modulus of 57.0 GPa. Each 1% of volume changes a by 0.34%, b by 0.40% and c by 0.26%.", "The r²SCAN gap changes by +67 meV when squeezed and by −66 meV when stretched, so dE/d ln V is −3.33 eV and dE/dP is 58.4 meV per GPa.", "The least direct gap changes by +72 meV when squeezed and by −78 meV when stretched, so its dE/d ln V is −3.73 eV and its dE/dP is 65.5 meV per GPa.", "The remaining notes are on the crystal's structure and ground state.", "Learned potentials relaxed some other structures of this formula and put them higher, and DFT didn't calculate them, so one may still be lower."]}, "run_times": {"this_property": ["r²SCAN relaxation in a fixed cell, 6 runs (36 atoms, 60 k-points): from 31 s (5 steps) to 2.1 min (6 steps) on 16 vCPUs, summing to 6.3 min.", "r²SCAN single point with band energies, 3 runs (36 atoms, 12 k-points): from 12 s to 38 s (both of those: bands at 23 k-points) on 16 vCPUs, summing to 83 s.", "Together these used 2.1 vCPU-hours."]}}